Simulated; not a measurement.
{"formula": "Np2Mo3Si4", "space_group": "P2_1/c", "property": "electric field gradients and quadrupole couplings", "method": {"name": "r²SCAN", "program": "dft", "known_error": "In our tests on 74 crystals, none a known magnet or with a U, 83 quadrupole couplings lay typically 10% from the measured ones, but small ones can be far off, and in four salts with nearly degenerate d orbitals Fe's Mössbauer splittings were mostly 1.6 to 3 times too large."}, "notes": ["The gradients are for atoms at rest. Vzz is the tensor's principal value of largest size. A coupling is the size of eQVzz/h, for the isotope's tabulated quadrupole moment Q (Stone, IAEA, INDC(NDS)-0833, 2021). A site's number counts its element's sites in the structure's order.", "Spin–orbit coupling is left out, which can move the gradients at and beside Np. In our tests it moved some heavy elements' by next to nothing, and Bi's in Bi₂Se₃ by over half.", "The gradients are those of the magnetic state, whose order, uneven filling of the orbitals or slight distortion can give a site a gradient or an asymmetry that the structure's symmetry forbids. Where it makes a site's atoms differ, the largest is given. An NQR line leaves out the hyperfine field of that order, which would split it.", "The remaining notes are on the crystal's structure and ground state.", "A partly filled 5f shell has several states in r²SCAN, and a calculation can end in one that is up to 0.1 eV per atom above the lowest, with another gap and another ranking of the magnetic orders. In our tests, r²SCAN's volumes for metals with moments on uranium, plutonium or americium ran from 6% too small to 15% too large.", "The ground state's moments on neptunium are the spins alone, without the orbital moments that spin–orbit coupling brings. The real moments on neptunium, and their order, may be quite different, and in many such metals they vanish.", "DFT can miss strong correlation in the 5f bands of neptunium, so the real states at the Fermi level may be quite different.", "r²SCAN can give a metal moments that are too large, or that the real one lacks, and can choose the wrong order."], "caution": "Some of these results are doubtful; see the notes after them.", "values": {"sites": {"Np": {"Vzz_1e21_V_per_m2": null}, "Mo1": {"Vzz_1e21_V_per_m2": 2.04, "asymmetry": 0.78, "Vzz_axis": "at 64° to its shortest bond (to Si)", "isotope": "95Mo", "quadrupole_coupling_size_MHz": 1.09, "highest_NQR_line_MHz": 0.298}, "Mo2": {"Vzz_1e21_V_per_m2": 5.02, "asymmetry": 0.31, "Vzz_axis": "at 59° to its shortest bond (to Si)", "isotope": "95Mo", "quadrupole_coupling_size_MHz": 2.67, "highest_NQR_line_MHz": 0.786}, "Si1": {"Vzz_1e21_V_per_m2": 2.3, "asymmetry": 0.12}, "Si2": {"Vzz_1e21_V_per_m2": 1.88, "asymmetry": 0.64}}}, "structure": {"cell": {"a": 6.901, "b": 6.919, "c": 6.794, "beta": 109.46}, "sites": [["Np", "4e", 0.3139, 0.1637, 0.4404], ["Mo", "2a", 0, 0, 0], ["Mo", "4e", 0.2506, 0.6671, 0.2472], ["Si", "4e", 0.0015, 0.6324, 0.8686], ["Si", "4e", 0.4082, 0.5447, 0.6241]], "relaxed_in": "r²SCAN", "starting_structure": "a calculated one from the Materials Project"}, "ground_state": {"method": "r²SCAN", "program": "dft", "energy_above_hull_meV_per_atom": 0, "magnetic_order": "ferrimagnetic"}, "notes_on_the_results": {"notes": ["In 10²¹ V/m², Vzz comes out as +24.6 (asymmetry 0.52) at Np. That isn't given as a value, since the f shell may be partly filled, and this calculation can't be relied on for which of its orbitals are filled.", "By Löwdin's projections, Mo1's d orbitals hold 5.29 electrons, and dxy + dx²−y² − (dxz + dyz)/2 − dz² is +0.02, with z along the axis of Vzz; Mo2's d orbitals hold 5.43 electrons, and dxy + dx²−y² − (dxz + dyz)/2 − dz² is +0.06, with z along the axis of Vzz. These counts move charge from anions to cations, so they compare only between sites with like neighbours, and to about 0.03 electron. A positive imbalance makes Vzz more positive, but uneven p orbitals, which aren't counted, often outweigh it.", "At Si1 and Si2, a coarser mesh of k-points may change the gradient by up to a quarter, or by 0.04 × 10²¹ V/m² where it is small."]}, "run_times": {"this_property": ["r²SCAN single point with electric field gradients, 2 runs (18 atoms, spin-polarised): 4.4 min (280 k-points) and 5.8 min (630 k-points) on 16 vCPUs (AMD EPYC).", "r²SCAN single point (18 atoms, 336 k-points, spin-polarised): 5.4 min on 16 vCPUs (AMD EPYC).", "Together these used 4.2 vCPU-hours."]}}